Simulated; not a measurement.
{"formula": "BaP2", "space_group": "P2_1/c", "property": "surface energy and band edges", "of": {"face": "(0 1 0)", "termination": "half a plane of Ba, with P at 1.31 Å beneath it as cut"}, "method": {"name": "r²SCAN+rVV10 on a slab", "program": "dft"}, "notes": ["The cut leaves half of one plane on each side, and a face that ends in a whole plane can have very different values.", "The slab is bare and stoichiometric. A learned potential (PET-OMat) chose its cut and starting positions, from which r²SCAN+rVV10 relaxed it, with its middle held."], "caution": "Some of these results are doubtful; see the notes after them.", "structure": {"cell": {"a": 6.372, "b": 12.17, "c": 7.711, "beta": 126.73}, "sites": [["Ba", "2a", 0, 0, 0], ["Ba", "4e", 0.2731, 0.1611, 0.6666], ["P", "4e", 0.1764, 0.7054, 0.3473], ["P", "4e", 0.32, 0.6263, 0.9686], ["P", "4e", 0.4319, 0.6075, 0.3045]], "relaxed_in": "r²SCAN+rVV10", "starting_structure": "a calculated one from the Materials Project", "slab": {"atoms": 72, "thickness_A": 24.3, "surface_cell": {"a": 7.71, "b": 10.21, "gamma": 90.5}}}, "values": {"surface_energy_J_per_m2": null, "ionisation_energy_eV": null, "electron_affinity_eV": null}, "ground_state": {"method": "r²SCAN+rVV10", "program": "dft", "energy_above_hull_meV_per_atom": 0, "magnetic_order": "none"}, "notes_on_the_results": {"notes": ["More than 3.5 Å below the face, neighbouring atoms move 0.5 Å against each other as the slab relaxes, so it may no longer be a piece of this crystal. So its figures are unreliable, and none is given as a value.", "The cut breaks 12.7 Ba–P (3.24 to 3.40 Å) bonds per nm², besides 5.1 Ba–P (3.90 Å) contacts, for the two new faces together.", "The remaining notes are on the crystal's structure and ground state.", "At its size, the gap in r²SCAN+rVV10 is typically 20 to 40% too narrow, by our tests, and can be under half the real one."], "on_the_method": {"known_error": "None applies, since it gives no value."}}, "run_times": {"this_property": ["The learned potential PET-OMat, first guess at the structure, which DFT may not use (18 atoms): 13 s on 4 vCPUs (AMD EPYC).", "The learned potential PET-OMat, screening and relaxations of candidate slabs, 3 runs (at most 128 atoms): from 2.1 min (1 face) to 11 min (15 faces) on 16 vCPUs (AMD EPYC), summing to 16 min.", "r²SCAN+rVV10 relaxation in a fixed cell, 14 runs (cell with vacuum): from 24 s (36 atoms, 9 k-points, 5 steps) to 4.1 min (108 atoms, 9 k-points, 9 steps) on 16 vCPUs (AMD EPYC), summing to 22 min.", "r²SCAN+rVV10 single point, 21 runs: from 8 s (18 atoms, 90 k-points) to 4.3 min (108 atoms, 25 k-points, cell with vacuum) on 16 vCPUs (AMD EPYC), summing to 28 min.", "r²SCAN+rVV10 single point with band energies, 3 runs: from 11 s (18 atoms, 40 k-points, bands at 1 k-point) to 4.7 min (108 atoms, 25 k-points, bands at 14 k-points, cell with vacuum) on 16 vCPUs (AMD EPYC), summing to 6.3 min.", "HSE06 single point with band energies (18 atoms, 40 k-points, bands at 2 k-points): 22 s on 32 vCPUs (AMD EPYC).", "HSE06 single point, 2 runs (36 atoms, 8 k-points, cell with vacuum): 16 to 55 min each on 16 vCPUs (AMD EPYC).", "HSE06 single point (72 atoms, 4 k-points, cell with vacuum): 2.7 h on 32 vCPUs (AMD EPYC).", "Together these used 124 vCPU-hours.", "These runs were for 5 cuts of its faces together."]}}